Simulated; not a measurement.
{"formula": "NiThI", "space_group": "C2/m", "property": "band gap", "method": {"name": "HSE06, without phonons or spin–orbit coupling, but for the values that name the coupling", "program": "dft", "known_error": "In our tests HSE06 closed several narrow gaps, of up to 0.3 eV, and an optical one of 0.75 eV. A zero can also be false where the real crystal has a lower symmetry."}, "notes": ["The calculation keeps the crystal's symmetry, so it could miss a gap that needs orbitals or charges to order, or atoms to pair."], "structure": {"cell": {"a": 7.087, "b": 4.172, "c": 11.719, "beta": 98.51}, "sites": [["Ni", "4i", 0.1662, 0, 0.4973], ["Th", "4i", 0.4201, 0, 0.3492], ["I", "4i", 0.293, 0, 0.8515]], "relaxed_in": "r²SCAN+rVV10", "starting_structure": "a calculated one from the Alexandria database"}, "values": {"band_gap_eV": 0.0, "band_gap_with_spin_orbit_eV": 0.0}, "ground_state": {"method": "r²SCAN+rVV10", "program": "dft", "energy_above_hull_meV_per_atom": 7, "band_gap_eV": 0.0, "band_gap_with_spin_orbit_eV": 0.0, "magnetic_order": "none"}, "notes_on_the_results": {"notes": ["When HSE06 is made self-consistent with spin–orbit coupling, there is still no gap.", "The remaining notes are on the crystal's structure and ground state.", "The crystal lies 7 meV per atom above another structure of this formula, one from our own calculations in space group C2/m too but with its atoms arranged differently."]}, "run_times": {"this_property": ["HSE06 single point with band energies (6 atoms, 98 k-points, bands at 10 k-points): 41 s on 16 vCPUs (Intel Xeon).", "HSE06 single point (6 atoms, 98 k-points): 10 s on 16 vCPUs (AMD EPYC).", "r²SCAN+SOC single point with band energies (6 atoms, 192 k-points, with a search for the band edges over many further k-points): 21 s on 16 vCPUs (Intel Xeon).", "HSE06+SOC single point with band energies (6 atoms, 98 k-points, bands at 1 k-point): 5.9 min on 16 vCPUs (Intel Xeon).", "r²SCAN single point, 2 runs (6 atoms): 11 s (60 k-points) and 46 s (576 k-points) on 4 vCPUs (Intel Xeon).", "r²SCAN single point with band energies (6 atoms, 300 k-points, bands at 365 k-points): 29 s on 16 vCPUs (Intel Xeon).", "Together these used 2.1 vCPU-hours."]}}